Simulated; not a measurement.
{"material": "amorphous Zr₉₀Ti₁₀ oxide", "nominal_atomic_percent": {"O": 66.67, "Ti": 3.33, "Zr": 30.0}, "how_its_cells_were_made": "The learned potential PET-MAD-S 1.6 cooled 6 melts of about 100 atoms (starting temperature 3500 to 4200 K) at 80 to 280 K/ps, with its pressure corrected to DFT's, to 45% of their starting temperature, and then to 300 K in a few ps. VASP, in r²SCAN+rVV10 without spin, then relaxed each glass's atoms and volume at 0 K. Springs kept the hot anions from pairing. So fast a quench leaves more disorder than a real glass has, and the composition may really crystallise or unmix.", "cells": 6, "density": {"method": "The volume that VASP's r²SCAN+rVV10 gave after the learned potential's quench.", "known_error": "It was 4% from the measured density (root mean square) in 45 oxide glasses and dense films.", "g_per_cm3": 5.43}, "thermal_conductivity": {"method": "Calculated by the harmonic theory of Allen and Feldman, in r²SCAN+rVV10 without spin, by our plane-wave PAW DFT code. That relaxed each cell's atoms again at its volume, to 0.003 eV/Å, and found its force constants by perturbation theory, at 500 eV and Γ. They were interpolated to 4×4×4 wavevectors, with the long-ranged forces of the Born charges. A mode's diffusivity sums its couplings to the others by the heat flux, and we gave that sum's delta function a Gaussian's standard deviation of 1.1 to 1.2 meV, which is four spacings of the lower half of the modes. The modes have Bose–Einstein statistics, and the structure is frozen at every temperature. Anharmonicity, the long free paths of sound waves, any electrons' heat and a film's interfaces are left out.", "known_error": "It usually reads low, and it failed its check on films. For about 55 bulk oxide glasses at room temperature, it gave a median 0.8 of the measured value, and 0.65 to 1.1 for eight in ten. About a quarter of those were measured as diffusivities, which we multiplied by our own heat capacities. For 19 oxide and nitride films the median was 0.8 too, but that range was 0.5 to 1.6, and it predicted the changes between one laboratory's films no better than assuming none. In–Zn and In–Ga–Zn oxides read 0.45 to 0.75, and no oxide of Hf or Zr could be checked. Other temperatures are nearly unchecked, and the cold values can be much lower still, as Si₃N₄'s was at 100 K.", "numerical_tests": "In tests on three to fourteen oxide cells each, other k-points, a higher cutoff or HSE06 moved the value at 300 K by under 2%. Twice the atoms moved Al₂O₃'s by 2%, and SiO₂'s by −1 ± 8%. VASP's force constants, with our own sum, agreed within 3% in two cells.", "at_300_k_w_per_m_k": 1.08, "its_standard_error_over_the_cells": 0.02, "by_cell_at_300_k_w_per_m_k": {"1": 1.01, "2": 1.09, "3": 1.08, "4": 1.06, "5": 1.1, "6": 1.15}, "thermal_diffusivity_at_300_k_mm2_per_s": 0.419, "by_temperature_w_per_m_k": {"100 K": 0.505, "150 K": 0.731, "200 K": 0.891, "250 K": 1.0, "300 K": 1.08, "400 K": 1.18, "500 K": 1.23, "600 K": 1.26}}, "minimum_thermal_conductivity": {"method": "Cahill and Pohl's formula, for comparison, with the speeds of sound from Voigt's averages of VASP's r²SCAN+rVV10 elastic constants. For those a learned potential proposed how the ions follow a strain.", "known_error": "For about 75 oxides and nitrides, the value at 300 K was a median 1.0 times the measured one, and 0.7 to 1.6 for eight in ten. Such cells' Young's moduli average about a fifth under the measured ones, so the speeds are probably a tenth low.", "longitudinal_and_transverse_speeds_km_per_s": [6.11, 3.21], "at_300_k_w_per_m_k": 1.1, "at_high_temperature_w_per_m_k": 1.3}, "thermodynamics": {"method": "Our harmonic sums over the same r²SCAN+rVV10 modes of our DFT code, at constant volume.", "known_error": "They weren't checked against measurements. They leave out anharmonicity, expansion, the glass transition and the configurational entropy.", "heat_capacity_j_per_g_k": {"100 K": 0.176, "150 K": 0.284, "200 K": 0.368, "250 K": 0.43, "300 K": 0.474, "400 K": 0.531, "500 K": 0.562, "600 K": 0.581}, "vibrational_entropy_at_300_k_j_per_k_and_mole_of_atoms": 18.3, "zero_point_energy_mev_per_atom": 69.2}, "vibrations": {"method": "Our sums over the same harmonic r²SCAN+rVV10 modes and Allen–Feldman diffusivities of our DFT code, with the cells pooled. A participation ratio is 1 where all atoms share a mode's energy equally.", "known_error": "They weren't checked against measurements. In four cells of various glasses, VASP's wavenumbers agreed within about 5 cm⁻¹ (root mean square). So small a cell describes the lowest band poorly, and overstates a localised mode's participation ratio.", "columns": ["per cent of the modes", "their mean diffusivity in mm²/s", "per cent of the conductivity at 300 K", "their mean participation ratio at Γ", "per cent of the infrared intensity at Γ, by the Born charges of every cell"], "by_wavenumber_per_cm": {"0 to 50": [1.0, 1.268, 4.1, 0.18, 0.2], "50 to 100": [4.7, 0.714, 10.5, 0.3, 0.6], "100 to 150": [8.0, 0.548, 13.5, 0.31, 1.5], "150 to 200": [8.9, 0.497, 13.3, 0.36, 4.1], "200 to 250": [9.0, 0.445, 11.5, 0.43, 7.3], "250 to 300": [9.0, 0.394, 9.7, 0.46, 10.8], "300 to 350": [8.8, 0.357, 8.1, 0.47, 15.0], "350 to 400": [8.4, 0.342, 7.0, 0.44, 16.0], "400 to 450": [7.9, 0.344, 6.1, 0.42, 13.5], "450 to 500": [7.5, 0.315, 5.0, 0.38, 10.6], "500 to 550": [7.0, 0.289, 3.9, 0.35, 7.0], "550 to 600": [5.8, 0.278, 2.8, 0.32, 5.8], "600 to 650": [3.1, 0.231, 1.1, 0.27, 2.5], "650 to 700": [3.5, 0.272, 1.3, 0.3, 1.6], "700 to 750": [3.7, 0.273, 1.3, 0.27, 1.8], "750 to 800": [2.7, 0.212, 0.6, 0.17, 1.0], "800 to 850": [0.9, 0.125, 0.1, 0.06, 0.7], "850 to 900": [0.1, 0.062, 0.0, null, 0.0], "900 to 950": [0.1, 0.133, 0.0, 0.02, 0.1]}}, "dielectric_response": {"method": "Perturbation theory in r²SCAN+rVV10 by our DFT code, on a shifted 2×2×2 mesh, with the ions' part from the harmonic modes at Γ. One soft mode can dominate that part in a cell, so these are medians over every cell.", "known_error": "These weren't themselves checked against measurements. In 356 oxide cells both constants were a median 2% above those of a method in VASP, whose static constant erred by about 25% against measured oxides. That one was 1.6 to 1.8 times too high for five of nine films with much La or Zr, and only 0.4 to 0.6 of the four highest measured constants, those of Nb₂O₅, SrTa₂O₆, LaLuO₃ and a bismuth borate.", "electronic_dielectric_constant": 4.88, "static_dielectric_constant": 25.0, "mean_born_charges_e": {"O": -2.6, "Ti": 4.8, "Zr": 5.24}}, "notes_on_the_results": {"remarks": ["2 of the 6 melts showed Bragg peaks at first, and ended amorphous only when cooled again, faster."]}, "run_times": ["r²SCAN+rVV10 relaxation, perturbation theory with a field and Allen–Feldman sums in our DFT code, 6 runs (99 to 102 atoms): 470 to 574 s each on 16 vCPUs (AMD EPYC)."]}